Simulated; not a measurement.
{"formula": "Pb2(SeO4)F2", "space_group": "C2/c", "property": "lattice thermal conductivity", "of": {"temperature_K": 300}, "method": {"name": "the phonons' Boltzmann equation with three-phonon, four-phonon and isotope scattering, and wave-like tunnelling between branches, on forces from r²SCAN", "program": "The DFT code, phono3py 4.13 and FourPhonon 1.3, with our own scripts for the force constants", "known_error": "In our tests near 300 K, some in PBEsol, crystals that were too anharmonic for this method or had imaginary modes came out at 0.3 to 4 times the measured value."}, "notes": ["The crystal is taken as perfectly ordered, and any mixing of its elements on one kind of site, as in a solid solution, would usually lower the conductivity, and greatly if their masses differ widely.", "Wavevectors q are in the reciprocal axes of the conventional cell.", "The vibrations are calculated without spin–orbit coupling, which can shift them with such heavy atoms.", "The remaining notes are on the crystal's structure and ground state.", "The gap in r²SCAN is typically 20 to 30% too narrow, by our tests.", "With spin–orbit coupling a gap in r²SCAN is usually too narrow, so it needn't be nearer the real one than the gap without."], "caution": "Some of these results are doubtful; see the notes after them.", "values": {"conductivity_W_per_m_K": null}, "structure": {"cell": {"a": 14.172, "b": 4.613, "c": 8.825, "beta": 108.74}, "sites": [["Pb", "8f", 0.1606, 0.0108, 0.0781], ["Se", "4e", 0, 0.4592, 0.25], ["O", "8f", 0.0072, 0.2448, 0.4043], ["O", "8f", 0.1016, 0.3431, 0.7922], ["F", "8f", 0.2472, 0.4508, 0.6198]], "relaxed_in": "r²SCAN", "starting_structure": "a calculated one from the Open Quantum Materials Database"}, "ground_state": {"method": "r²SCAN", "program": "dft", "energy_above_hull_meV_per_atom": 0, "magnetic_order": "none"}, "notes_on_the_results": {"notes": ["The conductivity isn't settled, since at 300 K the calculated widths of its phonons are on average 11.3% of their frequencies, and we trust this perturbation theory only up to 8%. The fitted force constants give no imaginary phonon.", "The solution itself came to 0.80 W/(m K), as a mean over directions. That and the figures below may be far off, and count as no values. In our tests, crystals that were too anharmonic mostly came out at 0.4 to 0.9 times their measured conductivities, but CuI at 4 times. The force constants were fitted to the forces in 78 randomly displaced supercells, with Born charges found by perturbation theory with r²SCAN.", "By direction, the solution came to 0.70 W/(m K) along a, 0.79 along b and 0.93 along c, and its principal values are 0.68, 0.79 and 0.93. The lowest lies along the normal to b and c.", "The heat capacity is 2.25 MJ/(m³ K). In displacements as large as classical thermal motion's, the cubic forces are 16% of the harmonic ones. The strongest bonds set that figure, which says little of a loosely held atom. Over all the modes, most of which carry little heat, the phonons' widths are on average 11.3% of their frequencies. Four-phonon collisions make 25% of the scattering of those that carry the heat.", "Half of the heat is carried by phonons below 108 cm⁻¹, and nine tenths below 408, in a spectrum that reaches 892 and whose widest gap runs from 455 to 789. Half is carried by free paths of over 1.1 nm, in modes that hold 6.9% of the heat capacity. Half is carried by phonons that are faster than 1.3 km/s, and half by those that live longer than 0.98 ps. These medians follow whichever modes still carry the heat, so more scattering can raise them.", "By frequency, in steps of 50 cm⁻¹ from zero, the shares of the heat are 35, 13, 9, 6, 2, 3, 7, 14 and 9%, with 3% above 450. By branch, counted from the lowest at each wavevector, the first 6 carry 13, 11, 9, 2, 2 and 2%, and the other 48 together 63%.", "These are the 8 modes with the largest shares of the heat on this mesh of 462 wavevectors, each with its number of equivalent wavevectors, its frequency, speed and lifetime, and their joint share: branch 3 at q = (0, 0, 1/7), ×2, 22 cm⁻¹, 3.6 km/s, 8.2 ps, 2.7%; branch 3 at q = (1/3, 0, −1/7), ×2, 31 cm⁻¹, 3.1 km/s, 3.6 ps, 1.3%; branch 1 at q = (1/3, 0, −1/7), ×2, 11 cm⁻¹, 1.5 km/s, 14 ps, 1.2%; branch 1 at q = (0, 0, 1/7), ×2, 8 cm⁻¹, 1.8 km/s, 14 ps, 1.2%; branch 3 at q = (1/3, 0, 0), ×2, 26 cm⁻¹, 2.8 km/s, 3.8 ps, 1.1%; branch 1 at q = (0, 1/11, 1/7), ×4, 13 cm⁻¹, 1.8 km/s, 6.3 ps, 1.0%; branch 3 at q = (0, 1/11, 0), ×2, 22 cm⁻¹, 3.1 km/s, 3.3 ps, 1.0%; branch 1 at q = (1/3, 1/11, 0), ×4, 13 cm⁻¹, 1.3 km/s, 10 ps, 0.9%. The modes nearest Γ also stand for the longer waves that the mesh misses, so their shares, and those of the lowest frequencies, depend on the mesh. The four-phonon rates are sampled at random, so the lifetime and share of a mode that is scattered mostly that way can be far off.", "It would be 17% higher without four-phonon scattering, 1% higher with one isotope of each element, and the same by relaxation times. Tunnelling between modes gives 53% of it, or 0.43 W/(m K), which is left out of the shares of the heat above. Our own correction for the longest sound waves, which phono3py's mesh samples poorly, gives 3% of the conductivity. In grains of 100 nm, whose walls scatter every phonon, it is 0.79 W/(m K), or 99% as much. That includes 0.43 W/(m K) of tunnelling, which was calculated again with the walls' scattering added to the modes' widths. Of the heat in those grains, tunnelling aside, half is carried below 118 cm⁻¹ and nine tenths below 409, and the lowest three branches carry 30%. With tunnelling, the conductivity within such a grain is 0.69 W/(m K) along a, 0.78 along b and 0.90 along c. Tunnelling isn't calculated again for the mean values without four-phonon scattering and with one isotope of each element, but is held at 0.43 W/(m K).", "By the fitted force constants, the lowest optical mode at Γ is 39 cm⁻¹, moving the atoms mostly along a, with 92% of its kinetic energy on Pb; and the lowest mode of the waves that double the cell, at the zone-boundary point q = (1, 0, 0), is 25 cm⁻¹, moving the atoms mostly along c, with 97% of its kinetic energy on Pb. Under 40 cm⁻¹ the fit can be off by tens of cm⁻¹, and can hide a weak instability. A mode can be low because its atoms are heavy, so these shares needn't show which atom is held most loosely.", "At 300 K its phonons are strongly damped. Heat then also shifts their frequencies, which is left out, and can change the value by a third or more.", "A separate calculation of its harmonic spectrum, by frozen waves, found no imaginary mode at its own wavevectors."]}, "run_times": {"this_property": ["Drawing of randomly displaced supercells: 3 s on 4 vCPUs (Intel Xeon).", "r²SCAN single point, 74 runs: from 8 s (90 atoms, 2 k-points) to 27 s (90 atoms, 2×2×2 k-mesh) on 16 vCPUs (AMD EPYC), summing to 18 min.", "r²SCAN single point, 8 runs: from 21 s (54 atoms, 4 k-points) to 34 s (72 atoms, 3 k-points) on 4 vCPUs (AMD EPYC), summing to 3.7 min.", "r²SCAN DFPT permittivity and Born charges with their ground state (18 atoms, 36 k-points, further k-points of its own for the field's response): 19 s on 16 vCPUs (AMD EPYC).", "phono3py and FourPhonon, phonon Boltzmann transport with three-phonon scattering and randomly sampled four-phonon processes, after a fit of force constants to given forces (18 atoms, 462 three-phonon q-points): 7.4 min on 16 vCPUs (AMD EPYC).", "Together these used 7.1 vCPU-hours."]}}